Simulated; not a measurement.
{"formula": "Y2InSi2", "space_group": "Pbam", "property": "relaxed structure and formation energy", "method": {"name": "r²SCAN", "program": "dft", "known_error": "On alloys and other crystals with few anions or none in our tests, it missed measured formation enthalpies by 0.05 eV per atom and volumes by 1.5% on average. Its competing phases and elements may have used any of our builds. Put on one zero, their energies agreed within 0.13 meV per atom in nine of ten, but about one magnetic run in fifty ended in another state."}, "notes": ["A learned potential took the relaxation's first steps, and DFT finished it. No distortion of lower symmetry was looked for, except any that an order of spins or orbitals brings, so the crystal may be unstable against one.", "The hull is built from a list of measured and predicted phases of these elements, in the same method. Most of those were relaxed by a learned potential and then loosely by DFT, which in a few left the potential's cell as it was.", "In our tests the cohesive energies of 22 transition metals missed by 0.4 eV per atom on average, and a compound carries its elements' errors in proportion.", "The states at the Fermi level are averaged over about 0.1 eV.", "A label such as Y1 counts that element's sites, in the structure's order.", "The formation energy is relative to hcp Y (ferromagnetic in r²SCAN, unlike the real metal; the moments lower that metal by about 40 meV per Y atom), tetragonal In and diamond Si."], "caution": "Some of these results are doubtful; see the notes after them.", "structure": {"cell": {"a": 7.348, "b": 14.257, "c": 4.2}, "sites": [["Y", "4g", 0.1041, 0.2187, 0], ["Y", "4g", 0.2415, 0.9649, 0], ["In", "4h", 0.0631, 0.6184, 0.5], ["Si", "4h", 0.0547, 0.0776, 0.5], ["Si", "4h", 0.1864, 0.8128, 0.5]], "relaxed_in": "r²SCAN", "before_relaxation": {"source": "a guess, made by putting other elements into another crystal's structure, and relaxing or resizing it with learned potentials", "space_group": "Pbam", "cell": {"a": 7.309, "b": 14.295, "c": 4.257}, "sites": [["Y", "4g", 0.1099, 0.2173, 0], ["Y", "4g", 0.2428, 0.9635, 0], ["In", "4h", 0.0598, 0.6207, 0.5], ["Si", "4h", 0.0597, 0.0768, 0.5], ["Si", "4h", 0.1809, 0.8125, 0.5]]}}, "values": {"formation_energy_eV_per_atom": -0.742, "energy_above_hull_meV_per_atom": 12, "cohesive_energy_eV_per_atom": 4.74, "band_gap_eV": 0.0, "states_at_fermi_level_per_eV_per_atom": 0.3, "unenhanced_sommerfeld_coefficient_mJ_per_K2_per_mol_of_atoms": 0.72, "density_g_per_cm3": 5.26, "volume_Å3_per_atom": 22.0, "magnetic_order": "none", "dimensions_of_bonding": 3, "is_polar": false, "nearest_neighbours_Å": {"Si–Si": 2.35, "In–Si": 2.87, "Y–Si": 2.93}, "neighbours": {"Y1": "6 Si (4 at 2.93 and 2 at 3.03 Å), 4 In (2 at 3.36 and 2 at 3.53 Å) and 5 Y at 3.65 to 3.78 Å", "Y2": "6 Si (2 at 2.98, 2 at 3.05 and 2 at 3.08 Å), 4 In (2 at 3.36 and 2 at 3.38 Å) and 4 Y (1 at 3.65, 2 at 3.69 and 1 at 3.76 Å)", "In": "3 Si (1 at 2.87, 1 at 2.92 and 1 at 2.94 Å), 8 Y (4 at 3.36, 2 at 3.38 and 2 at 3.53 Å) and 1 In at 3.50 Å", "Si1": "2 Si at 2.35 and 2.36 Å (111° apart), 1 In at 2.87 Å and 6 Y (2 at 2.93, 2 at 2.98 and 2 at 3.08 Å)", "Si2": "1 Si at 2.36 Å, 2 In at 2.92 and 2.94 Å and 6 Y (2 at 2.93, 2 at 3.03 and 2 at 3.05 Å)"}, "lowest_mixture_of_other_formulas": [{"formula": "YSi", "space_group": "Cmcm", "share_of_atoms": 0.467, "formation_energy_eV_per_atom": -0.9, "structure_is_from": "the Materials Project"}, {"formula": "YIn3", "space_group": "Pm-3m", "share_of_atoms": 0.267, "formation_energy_eV_per_atom": -0.528, "structure_is_from": "the Materials Project"}, {"formula": "Y3Si5", "space_group": "P-62c", "share_of_atoms": 0.267, "formation_energy_eV_per_atom": -0.725, "structure_is_from": "our own calculations"}], "energy_above_that_mixture_meV_per_atom": 12}, "notes_on_the_results": {"notes": ["Learned potentials relaxed some other structures of this formula and put them higher, and DFT didn't calculate them, so one may still be lower. The nearest is in space group Immm, and is estimated to lie about 25 meV per atom higher.", "The relaxed crystal is itself among the listed phases, one built by analogy with a form of La₂InSi₂.", "No lower state came from starting with parallel spins."]}, "run_times": {"relaxation_and_ground_state": ["The learned potential PET-MAD, first guess at the structure, which DFT may not use (20 atoms): 10 s on 4 vCPUs (AMD EPYC).", "r²SCAN single point, 2 runs (20 atoms): 17 s (80 k-points, light settings) and 21 s (24 k-points, spin-polarised) on 4 vCPUs (AMD EPYC).", "r²SCAN single point, 3 runs (20 atoms): from 7 s (80 k-points, spin-polarised, light settings) to 13 s (216 k-points) on 16 vCPUs (AMD EPYC), summing to 32 s.", "r²SCAN relaxation (20 atoms, 135 k-points, 5 steps): 17 s on 16 vCPUs (AMD EPYC).", "r²SCAN single point with band energies (20 atoms, 96 k-points, bands at 134 k-points): 20 s on 16 vCPUs (AMD EPYC).", "Together these used 22 vCPU-minutes."]}}